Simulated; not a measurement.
{"material": "amorphous In₅₅Zn₃₅W₁₀ oxide", "family": "amorphous oxide semiconductors", "design": {"base": "In", "second": "Zn", "second_percent": 35, "third": "W", "third_percent": 10, "fourth": null, "fourth_percent": 0}, "nominal_atomic_percent": {"In": 22.22, "O": 59.6, "W": 4.04, "Zn": 14.14}, "method": "One cell of this glass, which learned potentials quenched from the melt and DFT then relaxed. One cell's values scatter about the glass's. Springs kept the hot anions from pairing. So fast a quench leaves more disorder than a real glass has, and the composition may really crystallise or unmix. VASP then calculated the cells in r²SCAN+rVV10 at one k-point, without spin. A cell counts as relaxed if no force is over 0.15 eV/Å. A learned potential proposes how the ions follow a strain or a field, and directions in which it slides are pinned. That can leave one cell's modulus a fifth too high. The moduli are Voigt's averages, an upper bound. Neighbours are counted within 1.32 times the cation's usual distance to its three nearest anions, and their means are over the cations. The mean bond length averages each kind of bond's median. The formation energy is from the elements' crystals and molecules, whose runs had their own cutoff and k-meshes, with no correction. The electrons' responses are plain r²SCAN's. ε∞ is from our DFT code, by perturbation theory on a 3×3×3 mesh, with the cells as VASP had relaxed them. The ions' part of κ is VASP's, with Born charges from a finite field at one k-point. The spectrum is VASP's, of independent electrons on a 3×3×3 mesh, with the empty bands raised by HSE06's shift. Tauc's line is fitted where α is 30,000 to 200,000 per cm, and no gap is given where it ends well below the cells' lowest transitions. The index is at 633 nm, from our DFT code's ε∞, with that spectrum's dispersion.", "check_against_measurements": {"summary": "Against measurements on dense films and bulk glasses of oxides and oxynitrides, this method's mean error, and its root-mean-square error in a change, were: density 1% low and 5% (45 cases); Young's modulus 18% low and 21% (29 cases); index 1% high and 3% (34 cases); dielectric constant κ 3% low and 37% (76 cases); Tauc gap 13% low and 23% (31 cases, and 1 with no value). Over amorphous materials of all sorts, they were 1% high and 2% for 50 bond lengths, and 1% high and 13% for 53 coordination numbers. No formation energy or thermal conductivity was compared. Those cases had ε∞ from VASP's finite field at one k-point, so the index and κ with our DFT code's ε∞ haven't been compared with measurements.", "properties": {"density": {"bar": "met", "least_change_taken_as_resolved": "12%"}, "Young's modulus": {"bar": "missed, with an error in a change of 21% (23% among films), against a bar of 11% and 64% for predicting no change", "least_change_taken_as_resolved": "26%"}, "refractive index": {"bar": "missed, with an error in a change of 4.1% among films, against a bar of 3.5% and 19% for predicting no change", "least_change_taken_as_resolved": "7%"}, "dielectric constant κ": {"bar": "missed, with an error in a change of 37% (45% among films), against a bar of 15% and 90% for predicting no change", "least_change_taken_as_resolved": "57%"}, "mean bond length": {"bar": "missed, with an error in a change of 2.7% among films, against a bar of 2% and 22% for predicting no change", "least_change_taken_as_resolved": "4%"}, "mean coordination number": {"bar": "missed, with an error in a change of 13% (15% among films), against a bar of 10% and 69% for predicting no change", "least_change_taken_as_resolved": "17%"}}}, "atoms_in_the_cell": {"In": 22, "O": 59, "W": 4, "Zn": 14}, "density_g_per_cm3": 6.964, "youngs_modulus_gpa": 114.122, "mean_coordination": 5.35, "mean_bond_length_angstrom": 2.098, "formation_energy_ev_per_atom": -1.813, "static_dielectric_constant": 19.916, "refractive_index": 2.22, "bulk_modulus_gpa": 123.833, "shear_modulus_gpa": 42.38, "electronic_dielectric_constant": 4.655, "hse06_gap_between_levels_at_gamma_ev": 2.607, "failures": [], "structure_from_the_learned_potential": {"cubic_cell_side_angstrom": 10.772, "positions_angstrom": {"In": [[5.235, 5.957, 2.78], [4.823, 10.124, 3.664], [7.883, 3.943, 4.668], [1.022, 7.183, 8.431], [10.106, 7.598, 0.378], [5.728, 4.068, 10.12], [4.888, 7.348, 9.052], [6.974, 8.485, 1.006], [2.039, 0.676, 2.464], [2.948, 1.894, 9.444], [4.22, 10.204, 0.435], [3.253, 7.796, 5.76], [10.361, 1.589, 7.162], [9.026, 8.758, 7.715], [10.759, 6.425, 3.655], [7.519, 7.491, 4.622], [7.087, 1.488, 1.97], [0.539, 10.671, 10.041], [0.255, 4.051, 9.293], [0.928, 9.744, 5.601], [2.887, 4.803, 4.689], [7.858, 0.643, 5.257]], "O": [[6.398, 5.587, 4.602], [1.106, 1.252, 5.78], [6.792, 3.658, 6.517], [4.212, 4.126, 3.178], [8.915, 9.264, 1.164], [2.611, 10.345, 9.766], [9.231, 8.606, 3.887], [6.533, 2.444, 8.915], [0.814, 1.736, 9.011], [8.822, 1.24, 8.473], [6.627, 0.597, 7.041], [6.356, 7.737, 2.846], [3.831, 3.198, 5.832], [7.57, 9.582, 8.972], [3.52, 6.815, 3.753], [3.261, 9.81, 5.202], [0.571, 10.404, 3.67], [0.265, 10.765, 1.286], [1.988, 3.904, 10.498], [5.198, 8.359, 10.764], [0.627, 6.176, 10.268], [8.392, 3.464, 2.382], [8.701, 0.382, 3.104], [8.175, 7.041, 10.618], [1.598, 5.4, 1.965], [1.219, 5.18, 7.651], [10.034, 3.826, 0.366], [3.852, 5.88, 6.371], [1.23, 7.734, 4.788], [9.452, 5.991, 1.945], [0.81, 4.666, 4.76], [3.63, 1.052, 7.553], [5.426, 0.271, 9.659], [3.82, 1.255, 3.714], [3.182, 1.462, 0.77], [4.143, 3.51, 8.78], [7.871, 0.867, 0.119], [7.921, 4.436, 10.027], [5.786, 2.774, 0.986], [4.208, 5.282, 0.606], [0.322, 8.103, 2.181], [6.54, 9.767, 4.791], [10.558, 8.851, 9.387], [4.576, 8.599, 7.446], [3.226, 9.7, 2.282], [9.267, 2.324, 5.292], [1.802, 8.722, 7.275], [6.103, 5.761, 8.533], [1.232, 2.515, 2.88], [5.933, 10.437, 1.824], [2.624, 7.541, 0.798], [9.123, 5.759, 4.898], [9.745, 10.259, 6.411], [9.672, 6.719, 7.858], [7.388, 7.934, 6.648], [9.812, 3.702, 7.632], [3.01, 6.425, 9.224], [6.757, 5.327, 1.421], [6.75, 2.1, 4.028]], "W": [[2.472, 5.839, 0.397], [7.184, 0.607, 9.261], [8.439, 4.742, 1.095], [9.868, 9.821, 2.677]], "Zn": [[5.009, 2.728, 4.381], [2.263, 8.069, 2.764], [5.251, 2.282, 7.323], [0.267, 2.653, 4.486], [4.054, 2.833, 1.78], [6.139, 9.495, 6.75], [8.019, 6.195, 8.873], [3.111, 4.837, 7.889], [3.276, 9.983, 7.946], [8.005, 3.29, 8.039], [3.047, 1.319, 5.682], [5.757, 5.309, 6.512], [10.357, 5.239, 6.438], [0.827, 3.574, 1.43]]}}, "structure_relaxed_by_dft": {"cubic_cell_side_angstrom": 10.688, "positions_angstrom": {"In": [[5.225, 5.963, 2.687], [4.796, 10.084, 3.603], [7.806, 3.901, 4.573], [1.0, 7.115, 8.33], [10.101, 7.539, 0.369], [5.694, 4.092, 10.107], [4.811, 7.29, 8.998], [6.936, 8.479, 0.87], [1.996, 0.694, 2.434], [2.935, 1.879, 9.396], [4.082, 10.066, 0.422], [3.231, 7.785, 5.697], [10.193, 1.537, 7.144], [8.942, 8.84, 7.752], [10.649, 6.398, 3.651], [7.487, 7.448, 4.59], [7.029, 1.51, 1.93], [0.292, 0.021, 9.881], [0.27, 3.983, 9.217], [0.892, 9.678, 5.537], [2.844, 4.827, 4.601], [7.881, 0.547, 5.143]], "O": [[6.348, 5.574, 4.537], [1.091, 1.228, 5.813], [6.642, 3.652, 6.441], [4.213, 4.133, 3.165], [8.877, 9.214, 1.073], [2.477, 10.342, 9.66], [9.17, 8.534, 3.83], [6.605, 2.294, 8.771], [0.867, 1.878, 8.887], [9.221, 0.467, 8.669], [7.015, 0.343, 7.154], [6.431, 7.677, 2.746], [3.706, 3.219, 5.82], [7.409, 9.246, 9.211], [3.548, 6.83, 3.705], [3.239, 9.809, 5.158], [0.549, 10.376, 3.63], [0.25, 0.048, 1.247], [2.008, 3.899, 10.486], [5.065, 8.214, 0.072], [0.596, 6.05, 10.162], [8.272, 3.513, 2.373], [8.588, 0.378, 3.038], [8.199, 6.805, 10.612], [1.576, 5.437, 2.011], [1.182, 5.081, 7.577], [9.943, 3.773, 0.373], [3.808, 5.875, 6.3], [1.232, 7.675, 4.741], [9.394, 5.947, 1.978], [0.786, 4.653, 4.737], [3.754, 1.054, 7.506], [5.415, 0.169, 9.629], [3.805, 1.301, 3.653], [3.149, 1.429, 0.776], [4.159, 3.502, 8.76], [7.855, 0.958, 0.073], [7.867, 4.374, 9.86], [5.671, 2.695, 0.929], [4.174, 5.348, 0.611], [0.33, 8.08, 2.17], [6.446, 9.679, 4.797], [10.537, 8.718, 9.324], [4.509, 8.545, 7.399], [3.177, 9.627, 2.283], [9.18, 2.3, 5.261], [1.775, 8.675, 7.193], [6.057, 5.734, 8.456], [1.266, 2.548, 2.913], [5.881, 10.363, 1.766], [2.476, 7.568, 0.682], [9.017, 5.704, 4.876], [9.601, 10.135, 6.193], [9.605, 6.709, 7.744], [7.352, 7.818, 6.656], [9.665, 3.595, 7.599], [2.957, 6.342, 9.116], [6.637, 5.219, 1.277], [6.675, 2.042, 4.033]], "W": [[2.416, 5.821, 0.389], [7.132, 0.478, 9.184], [8.394, 4.767, 1.014], [9.8, 9.756, 2.602]], "Zn": [[4.967, 2.757, 4.416], [2.246, 7.99, 2.719], [5.161, 2.452, 7.297], [0.286, 2.643, 4.516], [4.004, 2.765, 1.851], [6.093, 9.348, 6.72], [7.958, 6.258, 8.739], [3.083, 4.754, 7.761], [3.201, 9.929, 7.894], [7.84, 3.491, 7.974], [3.029, 1.29, 5.662], [5.733, 5.406, 6.431], [10.239, 5.191, 6.397], [0.807, 3.596, 1.478]]}}, "run_times": ["r²SCAN response to a field in our DFT code, 4 runs (99 atoms): 30 to 35 s each on one H100."]}